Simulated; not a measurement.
{"formula": "MgTa2O6", "space_group": "Pmn2_1", "property": "spontaneous polarisation and its reversal", "method": {"name": "r²SCAN, by the Berry phase along a path from a relaxed non-polar structure, at 0 K", "program": "The DFT code, with our own scripts for that structure, the path, the branch and the barrier", "known_error": "In our tests on 22 ferroelectric phases, the polarisation at 0 K was typically 28% from the one measured at finite temperature and usually too high, by half or more in all five with barriers under 5 meV per atom. At worst it was 6.6 times the measured one in SrBi₂Ta₂O₉ and 3.5 times in Sn₂P₂S₆, or 1.9 and 2.3 times other published values, which we took up only after seeing those misses. No measurement tests the barrier or the field."}, "notes": ["The polarisation by this route is the change from the reference, a non-polar structure halfway to the reversed crystal, on the one branch that the Berry phase follows over 7 points of a path from there to the crystal, which are interpolated and not relaxed. It is the charge that this route carries, and one that moves other atoms, or turns whole molecules, can give another size or the opposite sign.", "The reference was relaxed with its symmetry held, and is given with its own axes, origin and order of sites.", "The shifts of the crystal's sites run from the reference to the crystal, and are measured from the mean of the O atoms.", "The reference is the top of the path. Another route could be easier.", "The ideal field comes from the path's steepest slope of the energy against the polarisation, with the whole crystal turning over at once. Real crystals switch at far lower fields, by moving the walls between domains, if they don't break down first.", "Of four far references that were found, DFT was given only the two that a learned potential, PET-OMat, chose after relaxing each itself. No value here is the potential's.", "References were sought only in the crystal's primitive cell. An antipolar order that needs a larger cell wasn't tried, and could lie far lower, even below the crystal.", "Beside a near reference, a far one is taken for the top of the polar well only where a firm path with a low barrier leads to it.", "The values leave out spin–orbit coupling.", "The remaining notes are on the crystal's structure and ground state.", "In a wide-gap oxide of Ti, V, Nb, Ta, Mo or W, the gap in r²SCAN is typically 0 to 15% below the measured edge of absorption, by our tests."], "caution": "Some of these results are doubtful; see the notes after them.", "values": {"spontaneous_polarisation_μC_per_cm2": null, "switching_barrier_upper_bound_meV_per_atom": 86.5, "polar_well_depth_upper_bound_meV_per_atom": 86.5, "ideal_switching_field_upper_bound_MV_per_cm": 121, "polarisation_by_this_route_μC_per_cm2": 23.4, "its_components_along_the_axes_μC_per_cm2": {"c": -23.4}, "quanta_between_branches_μC_per_cm2": {"c": 38.9}, "shifts_along_the_polarisation_Å": {"Mg": 0.21, "Ta": 0.09, "O1": 0.8, "O2": -0.46, "O3": 0.06, "O4": -0.23}, "reference_band_gap_eV": 3.16, "reference_energy_above_the_crystal_meV_per_atom": 86.5, "reference_structure": {"space_group": "P4_2/mnm", "cell": {"a": 5.318, "c": 7.849}, "sites": [["Mg", "2a", 0, 0, 0], ["Ta", "4d", 0, 0.5, 0.25], ["O", "4c", 0, 0.5, 0], ["O", "8j", 0.1741, 0.1741, 0.2187]]}}, "structure": {"cell": {"a": 7.501, "b": 5.493, "c": 5.149}, "sites": [["Mg", "2a", 0, 0.1768, 0], ["Ta", "4b", 0.2475, 0.7387, 0.0233], ["O", "2a", 0, 0.2713, 0.3865], ["O", "2a", 0, 0.7882, 0.1299], ["O", "4b", 0.1827, 0.4356, 0.8545], ["O", "4b", 0.1919, 0.9777, 0.7609]], "relaxed_in": "r²SCAN", "starting_structure": "a calculated one from the Alexandria database"}, "ground_state": {"method": "r²SCAN", "program": "dft", "energy_above_hull_meV_per_atom": 77, "magnetic_order": "none"}, "notes_on_the_results": {"notes": ["The polarisation is given as this route's and not as the crystal's, since the route carries so little charge for its barrier that a field is unlikely to drive it.", "The path has a gap at every point that was calculated.", "Another reference, in space group Pmmn, lies 205 meV per atom above the crystal. Its unrelaxed path's barrier is 205 meV per atom. It gives the same polarisation.", "Another reference, in space group Pmmn, lies 234 meV per atom above the crystal. Its unrelaxed path's barrier is 234 meV per atom. By that route the polarisation would be 54.3 μC/cm² along +c, since other atoms end in other places, and so more or less charge is carried across the crystal.", "Another reference, in space group P-1, lies 125 meV per atom above the crystal. Its unrelaxed path's barrier is 576 meV per atom. It gives the same polarisation.", "The search went on to far references, which take a large shear, or a shift of over 1.2 Å for some atom or 0.56 Å as a root mean square. Their paths' values are printed only for comparison, since a real crystal may well not switch by so long a route.", "A far one, in space group Pmna, lies 132 meV per atom above the crystal. Its unrelaxed path's barrier is 146 meV per atom, and it carries 15.5 μC/cm².", "A far one, in space group P2_1/m, lies 24.1 meV per atom above the crystal. Its unrelaxed path's barrier is 483 meV per atom, and it carries 15.5 μC/cm².", "The remaining notes are on the crystal's structure and ground state.", "The crystal lies 77 meV per atom above another structure of this formula, one built by analogy with a form of CdTa₂O₆, in space group Pbcn.", "Another structure of this formula, a measured one (COD 2002433) in space group P4_2/mnm, lies 71 meV per atom below the crystal."]}, "run_times": {"this_property": ["r²SCAN relaxation, 7 runs (18 atoms): from 10 s (36 k-points, 2 steps) to 36 s (54 k-points, 7 steps) on 4 vCPUs (Intel Xeon), summing to 2.6 min.", "r²SCAN relaxation, 3 runs (18 atoms): from 5 s (48 k-points, 2 steps) to 19 s (54 k-points, 16 steps) on 16 vCPUs (AMD EPYC), summing to 39 s.", "r²SCAN single point, 4 runs (18 atoms): from 13 s (245 k-points) to 27 s (180 k-points) on 4 vCPUs (Intel Xeon), summing to 70 s.", "r²SCAN single point, 2 runs (18 atoms): 10 s (168 k-points) and 10 s (200 k-points) on 16 vCPUs (AMD EPYC).", "r²SCAN single point with band energies, 8 runs (18 atoms): from 6 s (36 k-points, bands at 3 k-points) to 20 s (48 k-points, bands at 15 k-points) on 4 vCPUs (Intel Xeon), summing to 1.7 min.", "r²SCAN single point with band energies, 7 runs (18 atoms): from 6 s (48 k-points, bands at 30 k-points) to 18 s (48 k-points, bands at 156 k-points) on 16 vCPUs, summing to 67 s.", "r²SCAN single point with Berry-phase polarisation, 38 runs (18 atoms): from 14 s (100 k-points) to 52 s (210 k-points) on 4 vCPUs, summing to 19 min.", "r²SCAN single point with Berry-phase polarisation, 6 runs (18 atoms, 100 k-points): 9 to 14 s each on 16 vCPUs (AMD EPYC), summing to 69 s.", "The learned potential PET-OMat, screening of polarisation-switching paths (18 atoms, 4 paths): 20 s on 4 vCPUs (Intel Xeon).", "Together these used 2.5 vCPU-hours."]}}